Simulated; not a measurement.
{"formula": "Cu4MgGa2Al2O4(AsO4)4", "space_group": "P1", "property": "relaxed structure and formation energy", "method": {"name": "r²SCAN+U (U = 3 eV on Cu)", "program": "dft", "known_error": "On oxides, oxysalts and halides of mono- and divalent Cu in our tests, each left out of the fit of its elements' energies, it missed measured formation enthalpies by 0.02 eV per atom on average. Its competing phases and elements may have used any of our builds. Put on one zero, their energies agreed within 0.13 meV per atom in nine of ten, but about one magnetic run in fifty ended in another state."}, "notes": ["The hull is built from a list of measured and predicted phases of these elements, in the same method. Most of those were relaxed by a learned potential and then loosely by DFT, which in a few left the potential's cell as it was.", "The energies of the metals with a U, and of O₂, F₂ and Cl₂, each have a shift that is fitted to measured formation enthalpies.", "The states at the Fermi level are averaged over about 0.1 eV.", "A label such as Cu1 counts that element's sites, in the structure's order.", "r²SCAN+U can choose the wrong magnetic order, or give one to a crystal that really has none."], "caution": "Some of these results are doubtful; see the notes after them.", "structure": {"cell": {"a": 5.666, "b": 7.515, "c": 10.657, "alpha": 91.34, "beta": 89.06, "gamma": 79.97}, "sites": [["Cu", "1a", 0, 0, 0], ["Cu", "1a", 0.2906, -0.0777, 0.5156], ["Cu", "1a", 0.4855, -0.1067, 0.786], ["Cu", "1a", 0.8131, -0.0832, 0.3158], ["Mg", "1a", 0.8185, 0.7, 0.0719], ["Ga", "1a", 0.4156, 0.5303, 0.9834], ["Ga", "1a", 0.839, 0.2564, 0.4707], ["Al", "1a", 0.3482, 0.2357, 0.3341], ["Al", "1a", 0.9261, 0.5206, 0.8345], ["As", "1a", 0.313, 0.6605, 0.2726], ["As", "1a", 0.4667, 0.1075, 0.0524], ["As", "1a", 0.8174, 0.6693, 0.5587], ["As", "1a", 0.9317, 0.1166, 0.7429], ["O", "1a", 0.1498, 0.1559, 0.4356], ["O", "1a", 0.1022, 0.5925, 0.9548], ["O", "1a", 0.2027, 0.0155, 0.6848], ["O", "1a", 0.3038, 0.4727, 0.3514], ["O", "1a", 0.2838, 0.1803, 0.176], ["O", "1a", 0.3319, -0.0225, 0.9553], ["O", "1a", 0.4234, 0.8201, 0.3528], ["O", "1a", 0.5065, 0.612, 0.1436], ["O", "1a", 0.5383, 0.2857, 0.9782], ["O", "1a", 0.5438, 0.7691, 0.6175], ["O", "1a", 0.6473, 0.1569, 0.3644], ["O", "1a", 0.6512, 0.6254, 0.9051], ["O", "1a", 0.7197, -0.0274, 0.1018], ["O", "1a", 0.7829, 0.5032, 0.4548], ["O", "1a", 0.7445, 0.2091, 0.6315], ["O", "1a", 0.8062, -0.031, 0.8259], ["O", "1a", 0.9541, 0.8191, 0.4853], ["O", "1a", 0.9808, 0.5809, 0.6811], ["O", "1a", 0.9857, 0.2842, 0.8416], ["O", "1a", 1.0359, 0.7293, 0.2153]], "relaxed_in": "r²SCAN+U (U = 3 eV on Cu)", "before_relaxation": {"source": "a calculated one from the Materials Project", "space_group": "P1", "cell": {"a": 5.897, "b": 7.706, "c": 10.401, "alpha": 89.76, "beta": 89.82, "gamma": 79.42}, "sites": [["Cu", "1a", 0, 0, 0], ["Cu", "1a", 0.2156, 0.0569, 0.5295], ["Cu", "1a", 0.4536, 0.0353, 0.8053], ["Cu", "1a", 0.7359, 0.0669, 0.3284], ["Mg", "1a", 0.6843, 0.8489, 0.1075], ["Ga", "1a", 0.3844, 0.6404, 0.9897], ["Ga", "1a", 0.7588, 0.3917, 0.4908], ["Al", "1a", 0.2617, 0.3756, 0.3548], ["Al", "1a", 0.8912, 0.6465, 0.8531], ["As", "1a", 0.2274, 0.7888, 0.2867], ["As", "1a", 0.4064, 0.2396, 0.0731], ["As", "1a", 0.736, 0.7998, 0.567], ["As", "1a", 0.8964, 0.2483, 0.7735], ["O", "1a", 0.0563, 0.2899, 0.4459], ["O", "1a", 0.0945, 0.7353, 0.944], ["O", "1a", 0.1557, 0.1462, 0.7073], ["O", "1a", 0.1929, 0.6093, 0.3751], ["O", "1a", 0.2149, 0.3369, 0.187], ["O", "1a", 0.3052, 0.0821, 0.9834], ["O", "1a", 0.3372, 0.9505, 0.3616], ["O", "1a", 0.433, 0.7193, 0.1641], ["O", "1a", 0.477, 0.3996, 0.9738], ["O", "1a", 0.4813, 0.9106, 0.6351], ["O", "1a", 0.5524, 0.2949, 0.3931], ["O", "1a", 0.6331, 0.7381, 0.9364], ["O", "1a", 0.6527, 0.1144, 0.1411], ["O", "1a", 0.6836, 0.6358, 0.4643], ["O", "1a", 0.6947, 0.3404, 0.6618], ["O", "1a", 0.7772, 0.0929, 0.8593], ["O", "1a", 0.8749, 0.9448, 0.4851], ["O", "1a", 0.9102, 0.7014, 0.6891], ["O", "1a", 0.9539, 0.4133, 0.8731], ["O", "1a", 0.9717, 0.8739, 0.2073]]}}, "values": {"formation_energy_eV_per_atom": -1.762, "energy_above_hull_meV_per_atom": 73, "band_gap_eV": 0.0, "states_at_fermi_level_per_eV_per_atom": 0.3, "unenhanced_sommerfeld_coefficient_mJ_per_K2_per_mol_of_atoms": 0.72, "density_g_per_cm3": 4.06, "volume_Å3_per_atom": 13.54, "magnetic_order": "ferromagnetic", "kind_of_order_is_decided_in_this_method": false, "net_moment_μB_per_formula_unit": 2.0, "dimensions_of_bonding": 3, "is_polar": true, "nearest_neighbours_Å": {"As–O": 1.67, "Al–O": 1.73, "Ga–O": 1.79, "Cu–O": 1.91, "Mg–O": 2.01}, "neighbours": {"Cu1": "4 O (2 at 1.91 to 1.95, 1 at 2.20 and 1 at 2.74 Å, the nearest two 157° apart) and 1 Mg at 2.76 Å [CuO₄, with angles of 66 to 157°; 1 more O at 2.95 Å]", "Cu2": "5 O at 1.94 to 2.21 Å", "Cu3": "5 O (4 at 2.00 to 2.04 and 1 at 2.46 Å)", "Cu4": "5 O (3 at 1.94 to 2.09 and 2 at 2.38 to 2.47 Å)", "Mg": "5 O at 2.01 to 2.14 Å", "Ga1 and Ga2": "4 O at 1.79 to 1.91 Å [GaO₄ tetrahedron, angles 91 to 125°]", "Al1 and Al2": "4 O at 1.73 to 1.78 Å [AlO₄ tetrahedron, angles 94 to 118°]", "As1, As2, As3 and As4": "4 O at 1.67 to 1.74 Å [AsO₄ tetrahedron, angles 104 to 115°]", "O1 and O11": "1 Al at 1.73 to 1.74 Å, 1 Ga at 1.82 Å and 1 Cu at 1.94 to 2.01 Å", "O2": "1 Al at 1.77 Å, 1 Ga at 1.79 Å (Al–O–Ga 130°) and 1 Mg at 2.06 Å", "O3, O6, O10, O16 and O17": "1 As at 1.67 to 1.70 Å and 2 Cu at 1.91 to 2.21 Å", "O4, O5 and O18": "1 As at 1.67 to 1.69 Å and 1 Al at 1.74 to 1.78 Å (As–O–Al 131 to 143°)", "O7": "1 As at 1.67 Å and 2 Cu at 1.97 and 2.47 Å", "O8": "1 As at 1.74 Å, 1 Ga at 1.91 Å and 1 Mg at 2.13 Å", "O9, O14 and O15": "1 As at 1.68 to 1.69 Å and 1 Ga at 1.84 to 1.85 Å (As–O–Ga 125 to 134°)", "O12": "1 Al at 1.77 Å, 1 Ga at 1.82 Å (Al–O–Ga 131°), 1 Mg at 2.14 Å and 1 Cu at 2.46 Å", "O13": "1 As at 1.70 Å, 2 Cu at 1.95 and 2.38 Å and 1 Mg at 2.04 Å", "O19": "1 As at 1.69 Å, 1 Al at 1.75 Å (As–O–Al 133°) and 1 Cu at 2.74 Å", "O20": "1 As at 1.69 Å, 1 Cu at 2.00 Å and 1 Mg at 2.01 Å"}, "shortest_distances_of_other_pairs_Å": {"Mg–Al": 2.84, "Cu–As": 2.91, "Mg–Ga": 2.96, "Cu–Ga": 3.03, "Cu–Cu": 3.1, "Cu–Al": 3.14, "Ga–Al": 3.19}, "lowest_mixture_of_other_formulas": [{"formula": "AlAsO4", "space_group": "P3_121", "share_of_atoms": 0.303, "formation_energy_eV_per_atom": -2.274, "structure_is_from": "the Materials Project"}, {"formula": "CuGaO2", "space_group": "P6_3/mmc", "share_of_atoms": 0.202, "formation_energy_eV_per_atom": -1.603, "structure_is_from": "the Materials Project"}, {"formula": "Cu2Mg3(AsO4)3", "space_group": "C2/c", "share_of_atoms": 0.202, "formation_energy_eV_per_atom": -1.927, "structure_is_from": "the Materials Project"}, {"formula": "Cu2GaAlO2(AsO4)2", "space_group": "P2_1", "share_of_atoms": 0.162, "formation_energy_eV_per_atom": -1.726, "structure_is_from": "the Materials Project"}, {"formula": "Cu3(AsO4)2", "space_group": "P2_1/c", "share_of_atoms": 0.131, "formation_energy_eV_per_atom": -1.177, "structure_is_from": "the Materials Project"}], "energy_above_that_mixture_meV_per_atom": 73}, "notes_on_the_results": {"notes": ["DFT reaches this structure both by itself and after a learned potential has taken the relaxation's first steps. No distortion of lower symmetry was looked for, except any that an order of spins or orbitals brings, so the crystal may be unstable against one.", "The crystal's relaxation moved far from the starting structure.", "Through its 4 to 5 O, each Cu shares edges with 0 to 1 Cu, 0 to 1 Mg and 0 to 1 As, and corners with 2 to 3 Cu (Cu–O–Cu 108 to 134°), 0 to 1 Mg, 0 to 1 Ga, 1 Al and 2 to 4 As. Through its 5 O, Mg shares edges with 1 Cu, 1 Ga and 1 Al, and corners with 2 Cu, 1 Ga and 3 As. Through its 4 O, Ga1 shares an edge with 1 Mg, and corners with 1 Cu, 1 Mg, 2 Al and 2 As. Through its 4 O, Ga2 shares corners with 2 Cu, 2 Al and 2 As. Through its 4 O, Al1 shares corners with 2 Cu, 2 Ga and 2 As. Through its 4 O, Al2 shares an edge with 1 Mg, and corners with 2 Cu, 2 Ga and 2 As. Through its 4 O, each As shares an edge with 0 to 1 Cu, and corners with 3 to 4 Cu, 0 to 2 Mg, 1 Ga and 1 Al.", "The formation energy is relative to Cu's fitted energy, hcp Mg, α-Ga, fcc Al, black As (not its usual form) and O₂'s fitted energy.", "Another structure of this formula, one from the Materials Project in space group P1 too, lies 4 meV per atom above the crystal, which counts as a tie, and has nearly the same volume.", "The magnetic order is undecided, since the lowest states are too close to rank with confidence.", "Occupations of the d shells' natural orbitals, out of 1 for each spin, with U = 3 eV on Cu: Cu1, majority 1.00 × 3, 0.99, 0.95 and minority 1.00 × 2, 0.99 × 2, 0.93; Cu2, majority 1.00 × 3, 0.99 × 2 and minority 1.00 × 3, 0.99, 0.32; Cu3, majority 1.00 × 2, 0.99 × 3 and minority 1.00 × 2, 0.99 × 2, 0.52; Cu4, majority 1.00 × 3, 0.99, 0.98 and minority 1.00 × 3, 0.99, 0.68.", "The electrons with a U may settle in several states, and this is the lowest that a search found in this cell.", "Any gap is under 0.05 eV. Its Fermi level lies less than 0.1 eV above a gap of about 0.8 eV, with 1 electron between them for every 33 atoms, and less than 0.1 eV below a gap of about 0.4 eV, with 1 hole between them for every 33 atoms.", "The crystal comes out as a metal with its U, which suits insulators: a U favours moments, and an order of charges or orbitals that would open a gap can be missed."]}, "run_times": {"relaxation_and_ground_state": ["The learned potential PET-MAD, first guess at the structure, which DFT may not use (33 atoms): 29 s on 4 vCPUs (AMD EPYC).", "r²SCAN+U single point (33 atoms, 24 k-points, spin-polarised): 84 s on 16 vCPUs (AMD EPYC).", "r²SCAN+U search for the lowest filling of the orbitals, 3 runs (33 atoms, 8 k-points, spin-polarised, light settings): 8.9 to 15 min each on 4 vCPUs, summing to 39 min.", "r²SCAN+U single point, 25 runs: from 17 s (33 atoms, 12 k-points, spin-polarised, light settings) to 8.8 min (66 atoms, 120 k-points, spin-polarised) on 16 vCPUs (AMD EPYC), summing to 50 min.", "r²SCAN+U relaxation, 3 runs (33 atoms, spin-polarised): from 2.2 min (36 k-points, 11 steps) to 5.4 min (100 k-points, 8 steps) on 16 vCPUs (AMD EPYC), summing to 13 min.", "r²SCAN+U single point with band energies, 2 runs (33 atoms, 240 k-points, spin-polarised): 4.2 min (bands at 30 k-points) and 7.5 min (bands at 301 k-points) on 16 vCPUs (AMD EPYC).", "Together these used 23 vCPU-hours."]}}